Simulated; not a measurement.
{"formula": "Li4RhH5", "space_group": "I4/mmm", "property": "relaxed structure and formation energy", "method": {"name": "r²SCAN", "program": "dft", "known_error": "On compounds other than oxides and halides in our tests, it missed measured formation enthalpies by 0.06 eV per atom and volumes by 1.6% on average. Its competing phases and elements may have used any of our builds. Put on one zero, their energies agreed within 0.13 meV per atom in nine of ten, but about one magnetic run in fifty ended in another state."}, "notes": ["The hull is built from a list of measured and predicted phases of these elements, in the same method. Most of those were relaxed by a learned potential and then loosely by DFT, which in a few left the potential's cell as it was.", "In our tests the cohesive energies of 22 transition metals missed by 0.4 eV per atom on average, and a compound carries its elements' errors in proportion.", "The states at the Fermi level are averaged over about 0.1 eV.", "The formation energy leaves out zero-point energy, which matters with so much hydrogen.", "A label such as H1 counts that element's sites, in the structure's order.", "The formation energy is relative to bcc Li, fcc Rh and H₂ molecules.", "A real form can lie above another if it is made at high pressure or temperature. DFT can also misrank two forms, as r²SCAN puts rutile above anatase, and hcp Co above bcc."], "structure": {"cell": {"a": 6.497, "c": 3.911}, "sites": [["Li", "8i", 0.2894, 0, 0], ["Rh", "2b", 0, 0, 0.5], ["H", "2a", 0, 0, 0], ["H", "8j", 0.2311, 0.5, 0]], "relaxed_in": "r²SCAN", "before_relaxation": {"source": "a calculated one from the Materials Project", "space_group": "Cmcm", "cell": {"a": 3.894, "b": 9.27, "c": 9.292}, "sites": [["Li", "8f", 0, 0.0793, 0.1146], ["Li", "8f", 0, 0.3695, 0.0919], ["Rh", "4c", 0, 0.7321, 0.25], ["H", "4c", 0, 0.2333, 0.25], ["H", "8f", 0, 0.1357, 0.6091], ["H", "8f", 0, 0.4042, 0.6201]]}}, "values": {"formation_energy_eV_per_atom": -0.396, "energy_above_hull_meV_per_atom": 79, "cohesive_energy_eV_per_atom": 2.74, "band_gap_eV": 0.0, "states_at_fermi_level_per_eV_per_atom": 0.14, "unenhanced_sommerfeld_coefficient_mJ_per_K2_per_mol_of_atoms": 0.33, "density_g_per_cm3": 2.73, "volume_Å3_per_atom": 8.25, "magnetic_order": "none", "dimensions_of_bonding": 3, "is_polar": false, "nearest_neighbours_Å": {"Rh–H": 1.75, "Li–H": 1.88}, "neighbours": {"Li": "5 H (1 at 1.88, 2 at 1.96 and 2 at 2.03 Å)", "Rh": "6 H (4 at 1.75 and 2 at 1.96 Å) [RhH₆ octahedron, uneven bonds]", "H1": "4 Li at 1.88 Å and 2 Rh at 1.96 Å", "H2": "1 Rh at 1.75 Å and 4 Li (2 at 1.96 and 2 at 2.03 Å)"}, "shortest_distances_of_other_pairs_Å": {"Li–Li": 2.66, "Li–Rh": 2.71, "Rh–Rh": 3.91}, "lowest_mixture_of_other_formulas": [{"formula": "Li3RhH4", "space_group": "I4/mmm", "share_of_atoms": 0.8, "formation_energy_eV_per_atom": -0.477, "structure_is_from": "Alexandria"}, {"formula": "LiH", "space_group": "Fm-3m", "share_of_atoms": 0.2, "formation_energy_eV_per_atom": -0.468, "structure_is_from": "the Materials Project"}], "energy_above_that_mixture_meV_per_atom": 79}, "measured": ["Measured on Li4RhH5 (orthorhombic, Cmcm): density 2.895 g/cm³ (single crystal, X-ray density from unit cell, single-crystal X-ray diffraction).", "Measured on Li4H5Rh (Cmcm): volume 7.78 Å³/atom (diffraction)."], "notes_on_the_results": {"notes": ["DFT reaches this structure both by itself and after a learned potential has taken the relaxation's first steps. No distortion of lower symmetry was looked for, except any that an order of spins or orbitals brings, so the crystal may be unstable against one.", "The crystal's relaxation began in space group Cmcm with 20 atoms in the primitive cell, and ended within 0.03 Å of the higher symmetry of space group I4/mmm.", "Through its 5 H, Li shares edges with 5 Li and 2 Rh, and corners with 5 Li (Li–H–Li 90 to 180°) and 2 Rh. Through its 6 H, Rh shares edges with 8 Li, and corners with 8 Li and 2 Rh (Rh–H–Rh 180°).", "Another structure of this formula, one from Alexandria in space group I4/m, lies 56 meV per atom below the crystal. That structure has a formation energy of −0.453 eV per atom and 7.9 Å³ per atom, and is listed with 10 atoms in its primitive cell. On its own mesh of k-points, that structure's gap is zero in r²SCAN.", "The relaxed crystal is itself among the listed phases, one from the Materials Project, and the Materials Project or the COD lists a sample in that entry's space group, which needn't be the relaxed crystal's.", "No lower state came from starting with parallel or opposed spins.", "Its electrons could fill whole bands, but these overlap the next by at least 1.87 eV."]}, "run_times": {"relaxation_and_ground_state": ["r²SCAN single point, 9 runs: from 5 s (10 atoms, 108 k-points, spin-polarised) to 14 s (20 atoms, 81 k-points, spin-polarised) on 4 vCPUs (AMD EPYC), summing to 74 s.", "r²SCAN single point, 9 runs (spin-polarised, light settings): from 7 s (20 atoms, 192 k-points) to 13 s (40 atoms, 96 k-points) on 16 vCPUs (AMD EPYC), summing to 85 s.", "r²SCAN relaxation, 4 runs (20 atoms): from 7 s (80 k-points, 7 steps) to 14 s (640 k-points, 5 steps) on 16 vCPUs (AMD EPYC), summing to 43 s.", "r²SCAN relaxation (10 atoms, 500 k-points, 5 steps): 9 s on 4 vCPUs (AMD EPYC).", "r²SCAN single point with band energies (10 atoms, 640 k-points, bands at 247 k-points): 6 s on 16 vCPUs (AMD EPYC).", "Together these used 41 vCPU-minutes."]}}